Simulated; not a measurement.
{"property": "hyperfine couplings of a paramagnetic defect, as ESR and ENDOR would see them", "host": "wurtzite AlN", "formula": "AlN", "defect": "P on a site of N", "symbol": "P_N", "charge": 3, "spin_S": "1/2", "method": "Every coupling is calculated by DFT, and not measured, in the plane-wave PAW program VASP 6.6.1 (a patched build), with the tensors as in Szász, Hornos, Marsman and Gali (Phys. Rev. B 88, 075202). Each is under its method's name: the screened hybrid HSE06; DD-PBE0, an unscreened hybrid with a share of 1/ε∞ = 0.236 of exact exchange (with ε∞ from r²SCAN in our DFT code); the meta-GGA r²SCAN; or the GGA PBEsol. With less exact exchange a trapped carrier tends to spread further. The cell has 160 sites, on r²SCAN's lattice from our DFT code, with the Γ point alone, a cutoff of 400 eV and the PAW files Al_GW, N and P_GW. The starting structure and the spin came from an earlier search over sites, shapes and spins, in r²SCAN and HSE06 in our DFT code. HSE06 relaxed it at that spin, aiming at forces under 0.05 eV/Å. Each method was then made self-consistent at that one structure and spin, from HSE06's orbitals. To show the one k-point's error, which is probably smaller in the hybrids, PBEsol was also run on a 2×2×2 Monkhorst–Pack mesh. The contact term includes VASP's perturbative term for the core's polarisation at N, which VASP finds with a GGA's potential in every method. It leaves out the frozen core's polarisation at Al and P. The calculation is scalar-relativistic, with no spin–orbit coupling, and so has no g shift and no orbital term. It has no vibrations either. Nuclear spins, moments and abundances are from EasySpin's table, after Stone (IAEA INDC(NDS)-0658 and 0650).", "lab_check": "For nuclei other than transition-metal guests' own, the method passed its check against 73 measured couplings of 45 centres: HSE06's median error in a coupling's size was 7%, with 65 within 30%. DD-PBE0's was 7%, r²SCAN's 10% and PBEsol's 19%. HSE06's median error in 16 measured quadrupole couplings' sizes was 8%, and 58 of 71 centres had the point group of their source's model. Signs weren't checked, and many of the measured values were read from abstracts or from others' tables. Another 8 measured centres have no finished calculation.", "known_error": "In tests in HSE06 on a few centres, the largest coupling of the atom with the most spin changed by up to 7% in a cell twice as large (5 centres, in SiC, AlN, Si₃N₄ and HfO₂), by up to 3% with a higher cutoff and finer grids (9 centres), and by under 1% when relaxed further (10). In the first two of those tests, weaker couplings changed by up to 11% and 6%. All of those were at the Γ point. For five more centres in smaller cells of InGaZnO₄, In₂O₃ and ZnO, three of them at a mean-value point, the higher cutoff and finer grids changed none by over 4%. In narrower gaps the spin reaches further, and the errors are larger: for Se⁺ in Si, in PBEsol, 512 sites on a mesh changed the nearest Si's coupling by about 20%, and a weaker one by over a factor of two. Each PAW file was tested on a few small radicals or free ions, against all-electron X2C in PySCF in the same functional, with the coupling's operator by our own code. Each isotope below has VASP's error in a for the worst test with s-like spin, and for the worst with pure p or d spin, whose a comes from polarisation alone, where there was such a test. Those errors are percentages of the all-electron HSE06 value, and a positive one lies on the side away from zero. With p or d spin, much of r²SCAN's and PBEsol's difference from HSE06 in a is this error in the core's treatment, so b and the atoms' spins compare the functionals more fairly. The field gradients weren't tested in that way. Quadrupole couplings of B, Zn, Ga, Ge and In may be somewhat off. Searching 47 defects again, with three times the random moves, found a state that was over 0.1 eV lower at 5 of their 154 stable charges (3%), all in oxides.", "definitions": "Couplings are for H = S·A·I, with the state's whole spin S, and include the sign of the isotope's magnetic moment. The isotropic part a is the contact term. The axial part b is half of the dipolar principal value of largest size, so an axial tensor has a + 2b along its axis and a − b across it. At g = 2, 28.0 MHz splits a line by 1 mT. Vzz is the electric field gradient's principal value of largest size, and η is |Vxx − Vyy|/|Vzz|. In the methods other than HSE06, b and Vzz are from the principal values whose axes lie nearest to HSE06's. An atom's spin is the net spin, in electrons, of all the space that is nearer to it than to any other atom, so a vacancy's is shared among its neighbours. The parts by angular momentum are those within its PAW sphere, which misses much of a diffuse orbital and can take in some of a neighbour's. Places are in Å from the defect's middle. They and the axes are in the Cartesian frame of the primitive cell below. A small v is a vacancy.", "notes": ["The search met a lower state, at this charge or another, in which the host had rearranged further or another defect had formed. That state wasn't taken as a start.", "The quadrupole coupling of Al may be somewhat too small, through its PAW file."], "structure_in_HSE06": {"in_words": "One P lies 0.63 Å from a 4-fold site of N, with 1 N at 1.78 Å and 4 Al at 2.22 to 2.51 Å. Of the host's other atoms, these have drawn together: Al–N from 3.08 to 2.17 Å, Al–Al from 3.07 to 2.55 Å, Al–Al from 3.07 to 2.55 Å and Al–N from 3.08 to 2.02 Å. Of the host's other atoms, these have drawn apart: Al–N from 1.90 to 3.22 Å.", "atoms_as_element_x_y_z_spin": ["P 0.00 0.00 0.00 0.53", "N -0.91 0.54 -1.44 0.05", "Al -1.56 0.93 1.28 0.00", "Al 0.49 -0.28 -2.37 0.00", "Al 0.36 -2.22 1.07 0.05", "Al 2.10 0.82 1.09 0.06", "Al -1.20 0.71 -4.64 0.00"]}, "spin_on_all_atoms_by_element": {"HSE06": {"Al": 0.14, "N": 0.33, "P": 0.53}, "DD-PBE0": {"Al": 0.14, "N": 0.33, "P": 0.53}, "r²SCAN": {"Al": 0.14, "N": 0.36, "P": 0.5}, "PBEsol": {"Al": 0.15, "N": 0.39, "P": 0.46}, "PBEsol on the mesh": {"Al": 0.16, "N": 0.38, "P": 0.46}}, "isotopes": {"³¹P": {"I": "1/2", "γ/2π_MHz/T": 17.251, "natural_abundance_percent": 100.0, "tests_on_radicals": {"with s-like spin": {"all_electron_a_in_HSE06_MHz": 1159, "VASP's_error_percent": {"HSE06": 2, "r²SCAN": -4, "PBEsol": 3}}, "with pure p spin": {"all_electron_a_in_HSE06_MHz": 131, "VASP's_error_percent": {"HSE06": 14, "r²SCAN": -21, "PBEsol": 31}}, "VASP's_error_in_b_in_HSE06_percent": -1}}, "¹⁴N": {"I": "1", "γ/2π_MHz/T": 3.078, "Q_barn": 0.02044, "natural_abundance_percent": 99.632, "tests_on_radicals": {"with s-like spin": {"all_electron_a_in_HSE06_MHz": 127, "VASP's_error_percent": {"HSE06": 2, "r²SCAN": 13, "PBEsol": 5}}, "with pure p spin": {"all_electron_a_in_HSE06_MHz": 26.2, "VASP's_error_percent": {"HSE06": 6, "r²SCAN": 67, "PBEsol": 22}}, "VASP's_error_in_b_in_HSE06_percent": 3}}, "²⁷Al": {"I": "5/2", "γ/2π_MHz/T": 11.103, "Q_barn": 0.1466, "natural_abundance_percent": 100.0, "tests_on_radicals": {"with s-like spin": {"all_electron_a_in_HSE06_MHz": 640, "VASP's_error_percent": {"HSE06": -1, "r²SCAN": -5, "PBEsol": 0}}, "with pure p spin": {"all_electron_a_in_HSE06_MHz": -118, "VASP's_error_percent": {"HSE06": 4, "r²SCAN": 11, "PBEsol": -4}}, "VASP's_error_in_b_in_HSE06_percent": 0}}}, "about_the_shells": "No symmetry was imposed on the runs. The approximate point group has those of the crystal's operations that keep the nearby atoms within 0.07 Å (0.2 Å in a flexible network, if its bonds match), and the main spins and their couplings within 15%, in HSE06 or on a mesh if one was run. Spins and tensors are averaged over it, since the supercell and its k-point often have less symmetry than the defect. Where they split like nuclei by more than that, the group found is too low. A shell is the nuclei of one element that lie about as far from the defect's middle and whose principal values match within about 5% of the largest, by symmetry or by chance. Its values are their mean, and its place, neighbours and axis are those of one of them. Only the defect's own atoms, those with the most spin and the most strongly coupled are given, and none that lies nearly as close to the defect's image in the next cell. The values are for one frozen structure, whose spin can be gathered on fewer atoms than ESR finds. A real centre that hops or tunnels between like distortions shows their average, and one on another of the host's sites may differ.", "approximate_point_group": "C1", "shells": [{"nucleus": "³¹P", "count": 1, "role": "the defect's own and the one with the most spin in HSE06", "place_Å": "0.00 0.00 0.00", "neighbours": "1 N at 1.78 Å and 4 Al at 2.22 to 2.51 Å", "spin_on_each_atom": {"HSE06": 0.527, "DD-PBE0": 0.525, "r²SCAN": 0.503, "PBEsol": 0.458, "PBEsol on the mesh": 0.46}, "spin_in_its_sphere_in_HSE06": {"s": 0.009, "p": 0.312, "d": 0.009}, "isotropic_a_MHz": {"HSE06": 63.6, "r²SCAN": 172, "PBEsol": 80.3, "PBEsol on the mesh": 78.2}, "axial_b_MHz": {"HSE06": 214, "DD-PBE0": 214, "r²SCAN": 205, "PBEsol": 187, "PBEsol on the mesh": 187}, "principal_values_in_HSE06_MHz": [492, -154, -147], "axis_of_b_in_HSE06": "0.57 0.82 -0.05"}, {"nucleus": "¹⁴N", "count": 2, "place_Å": "1.90 2.52 0.43", "from_the_nearest_atom_with_the_most_spin_Å": 3.19, "neighbours": "4 Al at 1.83 to 1.91 Å", "spin_on_each_atom": {"HSE06": 0.075, "DD-PBE0": 0.075, "r²SCAN": 0.079, "PBEsol": 0.079, "PBEsol on the mesh": 0.079}, "spin_in_its_sphere_in_HSE06": {"s": 0.004, "p": 0.053}, "isotropic_a_MHz": {"HSE06": 8.35, "DD-PBE0": 8.24, "r²SCAN": 10.2, "PBEsol": 6.21, "PBEsol on the mesh": 6.55}, "core's_part_of_a_in_HSE06_MHz": -3.89, "axial_b_MHz": {"HSE06": 4.0, "DD-PBE0": 4.0, "r²SCAN": 4.26, "PBEsol": 4.04, "PBEsol on the mesh": 4.04}, "principal_values_in_HSE06_MHz": [16.4, 4.36, 4.34], "axis_of_b_in_HSE06": "0.57 0.82 0.06", "quadrupole_coupling_eQVzz/h_MHz": {"HSE06": 0.41, "DD-PBE0": 0.41, "r²SCAN": 0.43, "PBEsol": 0.42, "PBEsol on the mesh": 0.41}, "η_in_HSE06": 0.51}, {"nucleus": "²⁷Al", "count": 1, "place_Å": "-2.75 -0.24 -1.33", "from_the_nearest_atom_with_the_most_spin_Å": 3.06, "neighbours": "4 N at 1.87 to 2.01 Å", "spin_on_each_atom": {"HSE06": 0.007, "DD-PBE0": 0.007, "r²SCAN": 0.007, "PBEsol": 0.008, "PBEsol on the mesh": 0.007}, "spin_in_its_sphere_in_HSE06": {"s": 0.001, "p": 0.004, "d": 0.001}, "isotropic_a_MHz": {"HSE06": 12.3, "DD-PBE0": 12.5, "r²SCAN": 13.0, "PBEsol": 13.2, "PBEsol on the mesh": 12.5}, "axial_b_MHz": {"HSE06": 1.75, "DD-PBE0": 1.76, "r²SCAN": 1.74, "PBEsol": 1.84, "PBEsol on the mesh": 1.74}, "principal_values_in_HSE06_MHz": [15.8, 10.9, 10.3], "axis_of_b_in_HSE06": "0.93 0.37 -0.05", "quadrupole_coupling_eQVzz/h_MHz": {"HSE06": 10.8, "DD-PBE0": 10.8, "r²SCAN": 10.3, "PBEsol": 10.3, "PBEsol on the mesh": 10.2}, "η_in_HSE06": 0.15}, {"nucleus": "²⁷Al", "count": 1, "place_Å": "-1.56 0.93 1.28", "from_the_nearest_atom_with_the_most_spin_Å": 2.22, "spin_on_each_atom": {"HSE06": 0.001, "DD-PBE0": 0.001, "r²SCAN": -0.001, "PBEsol": 0.003, "PBEsol on the mesh": 0.003}, "spin_in_its_sphere_in_HSE06": {"s": -0.002, "p": -0.003, "d": 0.001}, "isotropic_a_MHz": {"HSE06": -13.9, "DD-PBE0": -13.8, "r²SCAN": -15.1, "PBEsol": -10.9, "PBEsol on the mesh": -10.6}, "axial_b_MHz": {"HSE06": -0.19, "DD-PBE0": -0.18, "r²SCAN": -0.35, "PBEsol": -0.14, "PBEsol on the mesh": -0.15}, "principal_values_in_HSE06_MHz": [-14.3, -13.8, -13.7], "axis_of_b_in_HSE06": "0.73 -0.49 -0.47", "quadrupole_coupling_eQVzz/h_MHz": {"HSE06": 11.0, "DD-PBE0": 11.0, "r²SCAN": 10.2, "PBEsol": 10.2, "PBEsol on the mesh": 10.2}, "η_in_HSE06": 0.28}, {"nucleus": "²⁷Al", "count": 1, "place_Å": "3.48 3.41 1.04", "from_the_nearest_atom_with_the_most_spin_Å": 4.98, "neighbours": "4 N at 1.87 to 1.91 Å", "spin_on_each_atom": {"HSE06": 0.007, "DD-PBE0": 0.007, "r²SCAN": 0.008, "PBEsol": 0.008, "PBEsol on the mesh": 0.008}, "spin_in_its_sphere_in_HSE06": {"s": 0.001, "p": 0.004, "d": 0.002}, "isotropic_a_MHz": {"HSE06": 8.37, "DD-PBE0": 8.63, "r²SCAN": 9.57, "PBEsol": 8.79, "PBEsol on the mesh": 9.82}, "axial_b_MHz": {"HSE06": 1.98, "DD-PBE0": 1.99, "r²SCAN": 2.1, "PBEsol": 2.16, "PBEsol on the mesh": 2.14}, "principal_values_in_HSE06_MHz": [12.3, 6.43, 6.36], "axis_of_b_in_HSE06": "0.84 0.40 0.37", "quadrupole_coupling_eQVzz/h_MHz": {"HSE06": 3.41, "DD-PBE0": 3.41, "r²SCAN": 3.32, "PBEsol": 3.34, "PBEsol on the mesh": 3.29}, "η_in_HSE06": 0.99}, {"nucleus": "²⁷Al", "count": 1, "place_Å": "2.10 0.82 1.09", "from_the_nearest_atom_with_the_most_spin_Å": 2.51, "neighbours": "3 N at 1.83 to 1.85 Å and 1 P at 2.51 Å", "spin_on_each_atom": {"HSE06": 0.061, "DD-PBE0": 0.061, "r²SCAN": 0.057, "PBEsol": 0.057, "PBEsol on the mesh": 0.058}, "spin_in_its_sphere_in_HSE06": {"p": 0.014, "d": 0.009}, "isotropic_a_MHz": {"PBEsol": 6.29, "PBEsol on the mesh": 9.26}, "axial_b_MHz": {"HSE06": 7.35, "DD-PBE0": 7.35, "r²SCAN": 6.82, "PBEsol": 6.48, "PBEsol on the mesh": 6.62}, "principal_values_in_HSE06_MHz": [-11.6, -11.1, 10.7], "axis_of_b_in_HSE06": "0.81 0.46 0.36", "quadrupole_coupling_eQVzz/h_MHz": {"HSE06": 21.7, "DD-PBE0": 21.6, "r²SCAN": 20.3, "PBEsol": 20.0, "PBEsol on the mesh": 20.0}, "η_in_HSE06": 0.18}, {"nucleus": "²⁷Al", "count": 1, "place_Å": "-1.20 -4.72 1.04", "from_the_nearest_atom_with_the_most_spin_Å": 4.97, "neighbours": "4 N at 1.87 to 1.91 Å", "spin_on_each_atom": {"HSE06": 0.007, "DD-PBE0": 0.007, "r²SCAN": 0.008, "PBEsol": 0.008, "PBEsol on the mesh": 0.008}, "spin_in_its_sphere_in_HSE06": {"s": 0.001, "p": 0.004, "d": 0.002}, "isotropic_a_MHz": {"HSE06": 7.72, "DD-PBE0": 7.97, "r²SCAN": 8.96, "PBEsol": 8.12, "PBEsol on the mesh": 9.92}, "axial_b_MHz": {"HSE06": 1.92, "DD-PBE0": 1.93, "r²SCAN": 2.05, "PBEsol": 2.09, "PBEsol on the mesh": 2.1}, "principal_values_in_HSE06_MHz": [11.6, 5.83, 5.76], "axis_of_b_in_HSE06": "-0.09 0.92 -0.38", "quadrupole_coupling_eQVzz/h_MHz": {"HSE06": -3.66, "DD-PBE0": -3.66, "r²SCAN": -3.57, "PBEsol": -3.58, "PBEsol on the mesh": -3.45}, "η_in_HSE06": 0.82}, {"nucleus": "²⁷Al", "count": 1, "place_Å": "0.36 -2.22 1.07", "from_the_nearest_atom_with_the_most_spin_Å": 2.49, "neighbours": "3 N at 1.83 to 1.86 Å and 1 P at 2.49 Å", "spin_on_each_atom": {"HSE06": 0.054, "DD-PBE0": 0.054, "r²SCAN": 0.05, "PBEsol": 0.05, "PBEsol on the mesh": 0.052}, "spin_in_its_sphere_in_HSE06": {"p": 0.013, "d": 0.008}, "isotropic_a_MHz": {"HSE06": -1.83, "DD-PBE0": -1.56, "r²SCAN": 2.87, "PBEsol": 7.0, "PBEsol on the mesh": 7.48}, "axial_b_MHz": {"HSE06": 6.65, "DD-PBE0": 6.65, "r²SCAN": 6.16, "PBEsol": 5.86, "PBEsol on the mesh": 6.04}, "principal_values_in_HSE06_MHz": [11.5, -8.71, -8.26], "axis_of_b_in_HSE06": "0.00 0.93 -0.36", "quadrupole_coupling_eQVzz/h_MHz": {"HSE06": 20.8, "DD-PBE0": 20.8, "r²SCAN": 19.4, "PBEsol": 19.2, "PBEsol on the mesh": 19.3}, "η_in_HSE06": 0.23}], "agreement_between_methods": {"about": "Each is against HSE06. The overlap is 1 − Σ|s − s′|/Σ(|s| + |s′|) over all atoms, and is 1 where their spins are the same. The counts and the mean are over the shells above that have a principal value of 5 MHz or more in HSE06, and the mean is of the changes' sizes, in the principal value whose axis lies nearest to that of HSE06's largest. DD-PBE0 has nearly HSE06's share of exact exchange in this host, so their agreement is little test.", "DD-PBE0": {"overlap_of_the_atoms'_spins": 1.0, "shells_with_the_same_sign_of_a": "8 of 8", "same_strongest_shell": true, "mean_change_in_the_largest_principal_value_percent": 2}, "r²SCAN": {"overlap_of_the_atoms'_spins": 0.97, "shells_with_the_same_sign_of_a": "6 of 8", "same_strongest_shell": true, "mean_change_in_the_largest_principal_value_percent": 20}, "PBEsol": {"overlap_of_the_atoms'_spins": 0.92, "shells_with_the_same_sign_of_a": "6 of 8", "same_strongest_shell": true, "mean_change_in_the_largest_principal_value_percent": 28}}, "host_crystal": {"space_group": "P6_3mc", "primitive_cell_Å": ["3.1071 0.0000 0.0000", "-1.5536 2.6908 0.0000", "0.0000 0.0000 4.9789"], "supercell_matrix": [[-4, 0, 0], [1, -2, 2], [2, 5, 0]], "nearest_image_Å": 12.4}, "run_times": ["a rough start in PBEsol or PBEsol+U, an HSE06 relaxation, and the couplings in HSE06 and then in the three other methods, and in PBEsol on a mesh, in VASP (160 atoms): 2,066 s on 16 vCPUs (AMD EPYC)."]}